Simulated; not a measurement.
{"formula": "Sr2Ca6Mn7FeO24", "space_group": "Amm2", "property": "electric field gradients and quadrupole couplings", "method": {"name": "r²SCAN+U (U = 1.7 eV on Mn and 2.5 eV on Fe)", "program": "dft", "known_error": "In our tests on 74 crystals, none a known magnet or with a U, 83 quadrupole couplings lay typically 10% from the measured ones, but small ones can be far off, and in four salts with nearly degenerate d orbitals Fe's Mössbauer splittings were mostly 1.6 to 3 times too large."}, "notes": ["The gradients are for atoms at rest. Vzz is the tensor's principal value of largest size. A coupling is the size of eQVzz/h, for the isotope's tabulated quadrupole moment Q (Stone, IAEA, INDC(NDS)-0833, 2021). A site's number counts its element's sites in the structure's order.", "The gradients are those of the magnetic state, whose order, uneven filling of the orbitals or slight distortion can give a site a gradient or an asymmetry that the structure's symmetry forbids. Where it makes a site's atoms differ, the largest is given. An NQR line leaves out the hyperfine field of that order, which would split it.", "The remaining notes are on the crystal's structure and ground state.", "r²SCAN+U can choose the wrong magnetic order, or give one to a crystal that really has none."], "caution": "The crystal's structure or ground state is in some doubt; see the notes after the results.", "structure": {"cell": {"a": 7.509, "b": 10.621, "c": 10.621}, "sites": [["Sr", "4c", 0.2498, 0, -0.0004], ["Ca", "4c", 0.25, 0, 0.5], ["Ca", "8f", 0.2496, 0.2504, 0.2499], ["Mn", "2a", 0, 0, 0.2514], ["Mn", "2a", 0, 0, 0.748], ["Mn", "2b", 0.5, 0, 0.748], ["Mn", "4d", 0, 0.2482, 0.4998], ["Mn", "4e", 0.5, 0.2485, 0.4999], ["Fe", "2b", 0.5, 0, 0.2515], ["O", "4c", 0.2492, 0, 0.2535], ["O", "4c", 0.2499, 0, 0.7463], ["O", "4d", 0, 0.1242, 0.3758], ["O", "4d", 0, 0.124, 0.6238], ["O", "4d", 0, 0.128, 0.8717], ["O", "4d", 0, 0.1281, 0.1276], ["O", "4e", 0.5, 0.1239, 0.624], ["O", "4e", 0.5, 0.1243, 0.3765], ["O", "4e", 0.5, 0.1278, 0.8717], ["O", "4e", 0.5, 0.1286, 0.1275], ["O", "8f", 0.2497, 0.2466, 0.4997]], "relaxed_in": "r²SCAN+U (U = 1.7 eV on Mn and 2.5 eV on Fe)", "starting_structure": "a calculated one from the Materials Project"}, "values": {"sites": {"Sr": {"Vzz_1e21_V_per_m2": 0.53, "asymmetry": 0.15, "isotope": "87Sr", "quadrupole_coupling_size_MHz": 3.9, "highest_NQR_line_MHz": 0.649}, "Ca1": {"Vzz_1e21_V_per_m2": 0.24, "asymmetry": 0.06, "isotope": "43Ca", "quadrupole_coupling_size_MHz": 0.24, "highest_NQR_line_MHz": 0.051}, "Ca2": {"Vzz_1e21_V_per_m2": 0.27, "asymmetry": 0.65, "isotope": "43Ca", "quadrupole_coupling_size_MHz": 0.263, "highest_NQR_line_MHz": 0.054}, "Mn1": {"Vzz_1e21_V_per_m2": -2.15, "asymmetry": 0.07, "Vzz_axis": "along a (towards a neighbouring O)", "isotope": "55Mn", "quadrupole_coupling_size_MHz": 17.2, "highest_NQR_line_MHz": 5.14}, "Mn2": {"Vzz_1e21_V_per_m2": 0.07, "asymmetry": 0.6, "Vzz_axis": "along c", "isotope": "55Mn", "quadrupole_coupling_size_MHz": 0.554, "highest_NQR_line_MHz": 0.156}, "Mn3": {"Vzz_1e21_V_per_m2": 0.26, "asymmetry": 0.4, "Vzz_axis": "along a (towards a neighbouring O)", "isotope": "55Mn", "quadrupole_coupling_size_MHz": 2.06, "highest_NQR_line_MHz": 0.601}, "Mn4": {"Vzz_1e21_V_per_m2": 0.28, "asymmetry": 0.13, "Vzz_axis": "towards a neighbouring O", "isotope": "55Mn", "quadrupole_coupling_size_MHz": 2.25, "highest_NQR_line_MHz": 0.672}, "Mn5": {"Vzz_1e21_V_per_m2": -2.2, "asymmetry": 0.01, "Vzz_axis": "towards a neighbouring O", "isotope": "55Mn", "quadrupole_coupling_size_MHz": 17.5, "highest_NQR_line_MHz": 5.26}, "Fe": {"Vzz_1e21_V_per_m2": 0.09, "asymmetry": 0.28}, "O1": {"Vzz_1e21_V_per_m2": 12.4, "asymmetry": 0.03, "isotope": "17O", "quadrupole_coupling_size_MHz": 7.68, "highest_NQR_line_MHz": 2.3}, "O2": {"Vzz_1e21_V_per_m2": 11.8, "asymmetry": 0.03, "isotope": "17O", "quadrupole_coupling_size_MHz": 7.29, "highest_NQR_line_MHz": 2.19}, "O3": {"Vzz_1e21_V_per_m2": 11.4, "asymmetry": 0.07, "isotope": "17O", "quadrupole_coupling_size_MHz": 7.07, "highest_NQR_line_MHz": 2.12}, "O4": {"Vzz_1e21_V_per_m2": 11.9, "asymmetry": 0.0, "isotope": "17O", "quadrupole_coupling_size_MHz": 7.35, "highest_NQR_line_MHz": 2.21}, "O5": {"Vzz_1e21_V_per_m2": 11.7, "asymmetry": 0.0, "isotope": "17O", "quadrupole_coupling_size_MHz": 7.24, "highest_NQR_line_MHz": 2.17}, "O6": {"Vzz_1e21_V_per_m2": 11.3, "asymmetry": 0.05, "isotope": "17O", "quadrupole_coupling_size_MHz": 6.97, "highest_NQR_line_MHz": 2.09}, "O7": {"Vzz_1e21_V_per_m2": 11.4, "asymmetry": 0.06, "isotope": "17O", "quadrupole_coupling_size_MHz": 7.07, "highest_NQR_line_MHz": 2.12}, "O8": {"Vzz_1e21_V_per_m2": 12.5, "asymmetry": 0.0, "isotope": "17O", "quadrupole_coupling_size_MHz": 7.75, "highest_NQR_line_MHz": 2.33}, "O9": {"Vzz_1e21_V_per_m2": 11.3, "asymmetry": 0.06, "isotope": "17O", "quadrupole_coupling_size_MHz": 6.97, "highest_NQR_line_MHz": 2.09}, "O10": {"Vzz_1e21_V_per_m2": 12.3, "asymmetry": 0.0, "isotope": "17O", "quadrupole_coupling_size_MHz": 7.61, "highest_NQR_line_MHz": 2.28}, "O11": {"Vzz_1e21_V_per_m2": 11.3, "asymmetry": 0.07, "isotope": "17O", "quadrupole_coupling_size_MHz": 7.01, "highest_NQR_line_MHz": 2.1}}}, "ground_state": {"method": "r²SCAN+U", "program": "dft", "energy_above_hull_meV_per_atom": 60, "magnetic_order": "ferrimagnetic"}, "notes_on_the_results": {"notes": ["By Löwdin's projections, Mn1's d orbitals hold 4.99 electrons, and dxy + dx²−y² − (dxz + dyz)/2 − dz² is −0.08, with z along the axis of Vzz; Mn4's d orbitals hold 4.99 electrons, and dxy + dx²−y² − (dxz + dyz)/2 − dz² is 0.00, with z along the axis of Vzz; Mn5's d orbitals hold 4.99 electrons, and dxy + dx²−y² − (dxz + dyz)/2 − dz² is −0.08, with z along the axis of Vzz. These counts move charge from anions to cations, so they compare only between sites with like neighbours, and to about 0.03 electron. A positive imbalance makes Vzz more positive, but uneven p orbitals, which aren't counted, often outweigh it.", "At Sr, Ca1, Ca2, Fe, O1, O2, O3, O4, O5, O6, O7, O8, O9, O10 and O11, a coarser mesh of k-points may change the gradient by up to a quarter, or by 0.04 × 10²¹ V/m² where it is small.", "The remaining notes are on the crystal's structure and ground state.", "The electrons with a U may settle in several states, and this is the lowest that a search found in this cell.", "The crystal comes out as a metal with its U, which suits insulators: a U favours moments, and an order of charges or orbitals that would open a gap can be missed."]}, "run_times": {"this_property": ["r²SCAN+U single point with electric field gradients, 2 runs (40 atoms, spin-polarised): 2.2 min (128 k-points) and 3.7 min (250 k-points) on 16 vCPUs (AMD EPYC).", "r²SCAN+U single point (40 atoms, 200 k-points, spin-polarised): 2.5 min on 16 vCPUs (AMD EPYC).", "Together these used 2.2 vCPU-hours."]}}